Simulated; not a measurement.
{"material": "amorphous SiO₂/largely crystalline HfO₂ with an oxide layer of 75% Ce and 25% Eu", "family": "dipole layers between amorphous silica and largely crystalline hafnia", "design": {"dopant": "Eu", "codopant": "Ce", "share": 75}, "added_cations_1e14_per_cm2": {"Ce": 5.44, "Eu": 1.81}, "method": "Learned potentials made this structure. NEP89 quenched the two films, and PET-MAD relaxed them, and then, with every mass set to 25 u, melted the middle of the stack at 5000 K, held it at 3200 K for 4.5 ps, cooled it to 1400 K in 9 ps and then to 100 K, and relaxed it. r²SCAN in VASP at 420 eV (PAW, Γ point, dipole correction) then relaxed it for up to 12 steps, towards 0.12 eV/Å. Atoms tagged 0 stayed where the potentials put them, and those tagged 2 moved as one body. A threshold shift is the vacuum step of a blank, which is the same stack with a layer of HfO₂, less this stack's. The learned potential is poor for open 4f shells, so it melted Y in place of Eu, and only the DFT relaxation tells the two apart. There Eu is trivalent, with its 4f electrons held in the core, so their levels are left out of the gap. Our DFT code has no PAW file of Eu, Gd or Yb with 4f in the core, so VASP calculated these cells. The undoped ones are our DFT code's.", "check_against_measurements": "This method missed its check: for six elements, differences between mean shifts were 0.32 V off, where 0.25 was allowed and predicting no change gives 0.44. That supports a large change's direction, and not its size. The other quantities are unchecked. No measured shift was compared for Ce. No measured shift was compared for Eu.", "limits": "There is no silicon channel, gate metal or fixed charge, and the layer was put at the interface by hand. The potentials have no explicit long-range electrostatics. PET-MAD's energies favour large dipoles more than r²SCAN's do, so it probably exaggerates differences between layers. The slab's free faces can set its gap. The melt's height is fixed by an assumed volume for each oxide, which the added thickness mostly repeats.", "note": "This is one small glass. Its step scatters from glass to glass by 0.6 to 1.2 V, depending on the layer, so only the mean of many is a prediction. A state's shares are of its weight inside VASP's PAW spheres, and another division would give other shares.", "zero_of_the_shifts": "The blank only adds HfO₂ to HfO₂, which should shift nothing, yet its vacuum step lies 0.26 ± 0.05 V from that of the stack with no layer, for an unknown cause. So the zero of these shifts is unsure by about that much, and those from the blank were mostly more negative than the measured ones.", "threshold_shift_of_all_cells_V": {"mean": -0.483, "standard_error": 0.062, "cells": 123, "mean_from_the_stack_with_no_layer": -0.203}, "r2SCAN": {"vacuum_step_hafnia_less_silica_eV": -0.641, "slab_gap_eV": 0.861, "highest_filled_state_shares": {"O": 0.91, "Si": 0.0, "Hf": 0.07, "Ce": 0.01, "Eu": 0.0}, "lowest_empty_state_shares": {"O": 0.01, "Si": 0.0, "Hf": 0.0, "Ce": 0.99, "Eu": 0.0}, "threshold_shift_V": -1.217, "largest_force_left_eV_per_angstrom": 0.095, "dopants": {"Ce": {"effective_coordination_number": 4.76, "oxygen_bond_angstrom": 2.213, "share_of_its_oxygens_on_Si": 0.36, "share_of_its_oxygens_on_Hf": 0.52}, "Eu": {"effective_coordination_number": 5.54, "oxygen_bond_angstrom": 2.329, "share_of_its_oxygens_on_Si": 0.36, "share_of_its_oxygens_on_Hf": 0.36}}, "Si_O_Si_bridges": 40, "oxygens_on_one_Si": 16, "O_O_bonds": 0}, "structure_from_the_learned_potentials": {"cell_angstrom": [10.5, 10.5, 29.0], "elements": "O O Si O Si O O O O O Si Si O O O O O O O Si O O Si O O O O O Si O O O O Si O Si O Si O O Si O O O Si O O O Si O Si Si Si Si Si O O O O O O O O O Si Si Si Si O Si O Si Hf O O O Hf Hf O O O O O O Hf Hf O O O O O O O O O O O O O O O Hf Hf O O Hf Hf O O Hf Hf O O O Hf O O Hf Hf Hf O Hf O O O O O Hf O O Hf Hf O Hf O O O O Hf Hf O O Hf Hf O Ce O O Ce Ce Eu Ce O O O O O Ce O O Ce O O O O Eu O", "tags": "00010011011110000011101100110101000001010110010010111111110011111000000011221221212122212111122122222211211112222122112211212112221121111212111211111111111111111111111", "positions_angstrom": [[3.497, 2.172, 6.132], [4.709, 10.22, 8.459], [0.591, 2.062, 8.494], [7.225, 2.455, 8.887], [2.102, 1.363, 6.142], [1.678, 7.81, 5.034], [0.468, 2.434, 10.116], [0.885, 1.168, 13.681], [9.574, 1.588, 8.15], [8.654, 3.905, 10.213], [7.143, 3.938, 9.48], [1.275, 1.004, 19.007], [6.115, 4.358, 10.663], [1.025, 2.388, 5.477], [9.637, 4.157, 6.225], [4.038, 8.484, 5.686], [7.383, 0.137, 8.101], [5.687, 0.768, 6.292], [3.879, 2.477, 12.594], [5.608, 5.704, 11.472], [8.153, 7.757, 10.071], [10.448, 8.305, 8.767], [4.356, 1.033, 9.388], [6.986, 6.402, 12.11], [1.365, 6.654, 7.415], [8.922, 6.267, 7.846], [4.952, 6.865, 10.521], [2.369, 7.695, 9.671], [2.509, 8.99, 5.792], [8.698, 1.159, 10.53], [2.26, 10.498, 5.267], [2.909, 1.58, 9.842], [4.19, 7.248, 8.063], [8.236, 1.189, 8.969], [9.948, 6.637, 5.499], [6.011, 10.142, 7.433], [7.526, 5.428, 5.805], [3.691, 6.734, 9.494], [5.747, 3.474, 6.207], [5.481, 0.391, 13.39], [4.978, 2.168, 6.746], [1.88, 2.515, 19.005], [9.904, 8.986, 17.766], [4.911, 2.234, 8.39], [9.001, 5.64, 6.354], [6.776, 9.016, 12.106], [5.216, 6.1, 6.167], [1.629, 1.094, 7.691], [10.338, 8.207, 13.614], [0.963, 3.523, 7.854], [6.07, 9.388, 13.57], [9.422, 7.082, 9.218], [4.361, 0.946, 12.358], [1.76, 10.325, 13.552], [7.74, 7.821, 11.651], [3.255, 5.18, 9.544], [1.049, 1.689, 16.312], [0.812, 9.206, 12.824], [6.573, 4.87, 8.26], [2.074, 9.091, 7.345], [9.634, 2.972, 12.375], [5.051, 0.81, 10.854], [0.492, 6.737, 13.832], [3.065, 10.485, 12.613], [9.467, 2.579, 10.856], [6.244, 4.941, 6.653], [4.938, 7.596, 6.695], [1.471, 7.997, 8.34], [6.199, 8.6, 6.967], [1.042, 6.544, 5.816], [1.518, 5.007, 5.532], [0.704, 3.779, 6.252], [9.651, 8.6, 19.756], [3.1, 7.783, 18.248], [6.513, 6.524, 22.151], [10.013, 4.0, 21.961], [6.693, 3.508, 19.82], [8.263, 5.408, 22.443], [8.259, 9.287, 23.897], [10.284, 0.944, 18.426], [6.513, 3.999, 21.959], [8.675, 3.159, 19.075], [3.013, 6.523, 22.152], [8.09, 6.961, 16.158], [4.762, 5.409, 22.443], [1.261, 0.161, 22.429], [8.266, 6.848, 23.963], [8.436, 10.229, 20.374], [10.012, 1.28, 22.143], [9.916, 6.614, 19.146], [1.26, 8.153, 19.921], [1.714, 4.429, 12.322], [4.83, 5.229, 20.325], [4.76, 9.288, 23.9], [4.763, 6.848, 23.966], [9.116, 3.123, 16.378], [6.51, 9.251, 21.947], [4.761, 4.034, 23.912], [10.013, 6.526, 22.141], [4.76, 1.592, 23.957], [10.013, 9.254, 21.945], [6.513, 7.998, 23.533], [0.566, 10.244, 16.557], [4.615, 0.133, 20.316], [3.013, 9.249, 21.946], [1.766, 3.427, 16.984], [9.836, 4.65, 19.728], [1.48, 0.22, 20.383], [7.667, 8.039, 19.396], [1.262, 5.408, 22.442], [10.013, 7.996, 23.528], [1.263, 4.035, 23.914], [1.262, 1.592, 23.959], [2.889, 4.945, 18.138], [3.013, 7.997, 23.534], [3.012, 1.275, 22.141], [5.432, 7.29, 16.78], [1.489, 6.54, 18.62], [10.013, 2.742, 23.541], [6.512, 2.741, 23.539], [1.195, 6.982, 16.658], [8.274, 1.592, 17.706], [8.261, 4.034, 23.915], [5.064, 8.403, 19.603], [3.011, 3.999, 21.958], [6.889, 1.552, 19.341], [7.265, 10.096, 17.743], [4.761, 0.159, 22.427], [1.258, 6.847, 23.963], [6.512, 1.276, 22.145], [5.392, 3.392, 16.871], [3.278, 3.967, 19.825], [8.262, 1.592, 23.961], [3.086, 9.239, 19.744], [0.302, 4.69, 17.858], [6.513, 4.641, 18.099], [1.36, 5.129, 20.301], [1.261, 9.287, 23.899], [8.229, 9.015, 16.35], [8.262, 0.162, 22.428], [2.06, 9.753, 15.091], [9.19, 0.469, 16.058], [6.541, 9.975, 19.692], [3.012, 2.741, 23.537], [3.532, 3.04, 16.141], [3.357, 7.864, 16.002], [9.079, 7.807, 12.602], [8.006, 5.215, 20.368], [9.952, 2.43, 14.714], [10.007, 5.801, 15.914], [6.185, 6.456, 14.898], [10.144, 5.312, 12.321], [1.134, 4.18, 15.238], [9.981, 8.759, 15.095], [10.175, 6.164, 10.315], [3.506, 6.202, 15.044], [7.222, 9.326, 14.693], [2.811, 3.552, 10.81], [5.576, 4.454, 15.209], [9.123, 4.874, 14.159], [6.066, 6.725, 18.837], [4.769, 2.98, 18.983], [6.672, 2.024, 16.594], [4.586, 5.215, 12.565], [2.145, 10.401, 18.08], [3.44, 4.203, 14.163], [5.021, 8.255, 14.049]]}, "structure_after_r2SCAN": {"cell_angstrom": [10.5, 10.5, 29.0], "elements": "O O Si O Si O O O O O Si Si O O O O O O O Si O O Si O O O O O Si O O O O Si O Si O Si O O Si O O O Si O O O Si O Si Si Si Si Si O O O O O O O O O Si Si Si Si O Si O Si Hf O O O Hf Hf O O O O O O Hf Hf O O O O O O O O O O O O O O O Hf Hf O O Hf Hf O O Hf Hf O O O Hf O O Hf Hf Hf O Hf O O O O O Hf O O Hf Hf O Hf O O O O Hf Hf O O Hf Hf O Ce O O Ce Ce Eu Ce O O O O O Ce O O Ce O O O O Eu O", "tags": "00010011011110000011101100110101000001010110010010111111110011111000000011221221212122212111122122222211211112222122112211212112221121111212111211111111111111111111111", "positions_angstrom": [[3.497, 2.172, 6.132], [4.709, 10.22, 8.459], [0.591, 2.062, 8.494], [7.225, 2.457, 8.9], [2.102, 1.363, 6.142], [1.678, 7.81, 5.034], [0.493, 2.426, 10.109], [0.992, 1.136, 13.538], [9.574, 1.588, 8.15], [8.694, 3.894, 10.186], [7.172, 3.949, 9.473], [1.519, 0.999, 18.842], [6.19, 4.424, 10.667], [1.025, 2.388, 5.477], [9.637, 4.157, 6.225], [4.038, 8.484, 5.686], [7.383, 0.137, 8.101], [5.687, 0.768, 6.292], [4.003, 2.536, 12.514], [5.689, 5.789, 11.436], [8.174, 7.793, 10.015], [10.448, 8.305, 8.767], [4.397, 1.03, 9.388], [7.08, 6.486, 12.066], [1.365, 6.654, 7.415], [8.922, 6.267, 7.846], [5.003, 6.93, 10.49], [2.38, 7.712, 9.669], [2.509, 8.99, 5.792], [8.716, 1.156, 10.529], [2.26, 10.498, 5.267], [2.943, 1.535, 9.87], [4.19, 7.248, 8.063], [8.236, 1.189, 8.969], [9.948, 6.637, 5.499], [6.011, 10.142, 7.433], [7.526, 5.428, 5.805], [3.712, 6.763, 9.505], [5.747, 3.474, 6.207], [5.643, 0.497, 13.35], [4.978, 2.168, 6.746], [2.139, 2.509, 18.846], [10.09, 9.028, 17.626], [4.911, 2.234, 8.39], [9.001, 5.64, 6.354], [6.886, 9.111, 12.038], [5.216, 6.1, 6.167], [1.629, 1.094, 7.691], [10.486, 8.232, 13.504], [0.963, 3.523, 7.854], [6.21, 9.479, 13.518], [9.427, 7.087, 9.19], [4.508, 1.008, 12.31], [1.91, 10.321, 13.434], [7.832, 7.899, 11.602], [3.3, 5.204, 9.588], [1.243, 1.7, 16.161], [1.018, 9.159, 12.694], [6.573, 4.87, 8.26], [2.074, 9.091, 7.345], [9.685, 2.98, 12.352], [5.184, 0.875, 10.807], [0.585, 6.74, 13.741], [3.236, 10.519, 12.53], [9.493, 2.572, 10.844], [6.244, 4.941, 6.653], [4.938, 7.596, 6.695], [1.471, 7.997, 8.34], [6.199, 8.6, 6.967], [1.042, 6.544, 5.816], [1.518, 5.007, 5.532], [0.704, 3.779, 6.252], [9.884, 8.632, 19.616], [3.364, 7.773, 18.155], [6.747, 6.546, 21.977], [10.247, 4.023, 21.787], [6.918, 3.546, 19.683], [8.496, 5.43, 22.269], [8.492, 9.31, 23.723], [10.518, 0.98, 18.282], [6.746, 4.021, 21.785], [8.897, 3.206, 18.953], [3.246, 6.545, 21.979], [8.329, 7.018, 16.058], [4.996, 5.431, 22.269], [1.495, 0.183, 22.255], [8.499, 6.871, 23.789], [8.682, 10.273, 20.199], [10.245, 1.302, 21.969], [10.151, 6.646, 18.975], [1.486, 8.185, 19.758], [1.741, 4.42, 12.234], [5.054, 5.249, 20.164], [4.994, 9.31, 23.727], [4.996, 6.87, 23.792], [9.336, 3.186, 16.32], [6.743, 9.274, 21.774], [4.994, 4.057, 23.738], [10.246, 6.548, 21.967], [4.994, 1.615, 23.784], [10.246, 9.277, 21.772], [6.747, 8.02, 23.36], [0.746, 10.257, 16.419], [4.828, 0.166, 20.149], [3.246, 9.271, 21.773], [1.937, 3.422, 16.884], [10.054, 4.698, 19.592], [1.73, 0.23, 20.22], [7.915, 8.081, 19.271], [1.495, 5.431, 22.268], [10.246, 8.018, 23.354], [1.497, 4.057, 23.74], [1.495, 1.614, 23.786], [3.093, 4.958, 17.999], [3.246, 8.02, 23.36], [3.245, 1.298, 21.968], [5.707, 7.405, 16.679], [1.722, 6.568, 18.487], [10.246, 2.764, 23.367], [6.746, 2.763, 23.365], [1.414, 7.072, 16.545], [8.49, 1.625, 17.634], [8.494, 4.056, 23.742], [5.302, 8.449, 19.488], [3.244, 4.021, 21.784], [7.115, 1.592, 19.236], [7.448, 10.133, 17.629], [4.994, 0.182, 22.253], [1.491, 6.87, 23.789], [6.745, 1.298, 21.971], [5.592, 3.396, 16.774], [3.502, 3.993, 19.674], [8.495, 1.615, 23.788], [3.322, 9.254, 19.62], [0.531, 4.725, 17.736], [6.705, 4.67, 17.956], [1.585, 5.152, 20.144], [1.494, 9.309, 23.726], [8.41, 9.065, 16.256], [8.496, 0.184, 22.254], [2.232, 9.773, 14.969], [9.371, 0.514, 15.966], [6.772, 10.01, 19.567], [3.246, 2.764, 23.363], [3.707, 3.052, 16.083], [3.623, 7.984, 15.944], [9.196, 7.873, 12.513], [8.224, 5.259, 20.201], [10.097, 2.423, 14.647], [10.196, 5.852, 15.868], [6.361, 6.456, 14.752], [10.151, 5.322, 12.285], [1.271, 4.201, 15.144], [10.145, 8.854, 14.955], [10.167, 6.146, 10.274], [3.806, 6.266, 15.044], [7.385, 9.37, 14.608], [2.819, 3.515, 10.773], [5.761, 4.426, 15.104], [9.158, 4.959, 14.089], [6.302, 6.755, 18.742], [4.996, 3.005, 18.858], [6.91, 2.071, 16.508], [4.711, 5.349, 12.578], [2.354, 10.382, 17.901], [3.549, 4.256, 14.123], [5.135, 8.368, 13.983]]}, "run_times": ["melt and quench of 2 cells with the learned potential PET-MAD, 64 runs (167 atoms): 2,068 to 5,262 s each on 4 vCPUs (AMD EPYC, Intel Xeon).", "r²SCAN relaxation in VASP, 128 runs (167 atoms): 1,281 to 13,931 s each on 16 vCPUs (AMD EPYC, Intel Xeon).", "HSE06 single point in VASP, 4 runs (167 atoms): 1,666 to 3,541 s each on 16 vCPUs (AMD EPYC, Intel Xeon)."]}